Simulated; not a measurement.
{"formula": "Ba2Nd2Fe4O11", "space_group": "Cmmm", "property": "orbital make-up of the electronic states", "method": {"name": "r²SCAN+U (U = 2.5 eV on Fe), with Löwdin's projections of the states", "program": "our DFT code", "known_error": "In our tests on eleven compounds of Cr to Ni, VASP's U, which acts on other orbitals than our DFT code's, gave the d states 1 to 9 points more of the valence edge, in one made the lowest empty state another band's, and moved the d states' centre up by up to 0.4 eV and the anion's p down by up to 0.6 in the five where those were compared, while another choice of orbitals often changes a share by 10 to 60% of itself."}, "notes": ["Our DFT code projects the states on free atoms' orbitals, made orthogonal by Löwdin's method, and our own script averages over energy, so counts and shares are approximate.", "A shell's centre is the mean energy of the middle 80% of its filled states, over all its element's atoms, and its marks are the means around their 10% and 90% points. Its count includes its share of the bonds, so a formally empty shell has one too.", "What a shell has below the lowest energy that is counted, as in the 2s bands of N, O and F, is left out, so its count can be short.", "Energies are from the valence-band top, and states are counted down to −12 eV, or −17 for Ba 5p. A shell may have gaps between its marks, so its centre is a mean and needn't be a level. Weight in a distant band can pull a mark far out, and the centre too.", "The U lowers the filled states of the shell that it acts on and raises the empty ones, so these figures depend on its size.", "The shares of the highest filled and the lowest empty state are means over any states that are degenerate with them. Those within 0.3 eV can differ, since a flatter band nearby can outweigh that state.", "The rest of the states lies in shells that aren't named, such as most elements' outer s, or in no orbital, as between the atoms. Most metals' empty p shells aren't projected on, so their neighbours' counts and shares take in part of that weight.", "The empty d shell of Ba is projected on for the shares, and not for the counts.", "The d shells of Ba and Nd are wide enough to take in part of the neighbours' states, so their weight in the filled states can be too high.", "These states are calculated without spin–orbit coupling, which would split Ba 5p.", "The remaining notes are on the crystal's structure and ground state.", "Nd is calculated as trivalent, with its 4f electrons held in the core, so their moment and levels are left out. Its PAW file is pslibrary's, regenerated with an added f projector that was set by agreement with VASP.", "In our tests on oxides, the gap in r²SCAN with a U missed measured ones by 0.5 eV on average, and was about as often too wide as too narrow.", "r²SCAN+U can choose the wrong magnetic order, or give one to a crystal that really has none."], "structure": {"cell": {"a": 7.989, "b": 15.591, "c": 3.905}, "sites": [["Ba", "4e", 0.25, 0.25, 0], ["Nd", "4g", 0.27, 0, 0], ["Fe", "4j", 0, 0.125, 0.5], ["Fe", "4j", 0, 0.3761, 0.5], ["O", "2c", 0.5, 0, 0.5], ["O", "4i", 0, 0.0922, 0], ["O", "4i", 0, 0.3818, 0], ["O", "4j", 0, 0.2473, 0.5], ["O", "8q", 0.2411, 0.1055, 0.5]], "relaxed_in": "r²SCAN+U (U = 2.5 eV on Fe)", "starting_structure": "a measured one from the Crystallography Open Database"}, "values": {"filled_shells": {"Ba 5p": {"electrons_per_atom": 5.9, "centre_eV": -11.3, "lower_mark_eV": -11.6, "upper_mark_eV": -10.1}, "Nd 5d": {"electrons_per_atom": 1.2, "centre_eV": -2.98, "lower_mark_eV": -5.4, "upper_mark_eV": -1.4}, "Fe 3d": {"electrons_per_atom": 5.7, "centre_eV": -5.48, "lower_mark_eV": -6.6, "upper_mark_eV": -1.6}, "O 2p": {"electrons_per_atom": 5.2, "centre_eV": -2.55, "lower_mark_eV": -5.4, "upper_mark_eV": -0.9}}, "shares_within_0.3_eV_of_the_valence_band_top_percent": {"O 2p": 72, "Fe 3d": 22, "Nd 5d": 1, "the rest": 4}, "shares_within_0.3_eV_of_the_conduction_band_bottom_percent": {"Fe 3d": 75, "O 2p": 13, "Nd 5d": 4, "Ba 5d": 1, "the rest": 6}, "shares_of_the_highest_filled_state_percent": {"O 2p": 74, "Fe 3d": 22, "Nd 5d": 1, "the rest": 3}, "shares_of_the_lowest_empty_state_percent": {"Fe 3d": 63, "O 2p": 14, "Nd 5d": 12, "the rest": 11}}, "ground_state": {"method": "r²SCAN+U", "program": "our DFT code", "energy_above_hull_meV_per_atom": 2, "magnetic_order_without_4f_moments": "antiferromagnetic"}, "notes_on_the_results": {"notes": ["The highest energy at which Ba 5p holds most of the states is −10.96 eV, and the next band begins 3.80 eV above that.", "The remaining notes are on the crystal's structure and ground state.", "The crystal's relaxation began in space group Pmna with 38 atoms in the primitive cell, and ended within 0.03 Å of the higher symmetry of space group Cmmm."]}, "run_times": {"this_property": ["Our DFT code, r²SCAN+U single point with density of states, 2 runs (76 atoms, 48 k-points, 196-point k-mesh for the density of states, spin-polarised): 12 to 13 min each on 16 vCPUs (AMD EPYC).", "Of these, the runs added for the analysis of the shells (methods run: r²SCAN+U) used 3.2 vCPU-hours.", "Of these, the runs added for the analysis of the band edges (methods run: r²SCAN+U) used 3.4 vCPU-hours.", "A calculation may also rest on runs that weren't added for it."]}}